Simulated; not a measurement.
{"formula": "Mg2TiSn", "space_group": "P4/mmm", "property": "Mössbauer parameters", "of": {"nucleus": "119Sn"}, "method": {"name": "r²SCAN", "program": "dft", "known_error": "In our tests its isomer shifts missed 27 measured ones by 0.12 mm/s on average, and its splittings were typically a quarter off, and too large for tin(II)."}, "notes": ["The parameters are for atoms at rest. Velocities are for the γ ray of 23.87 keV. The splitting has the sign of eQVzz, for the excited level's tabulated quadrupole moment Q of −132 mb (Stone, IAEA, INDC(NDS)-0833, 2021).", "The hyperfine field rests on the calculated magnetic order, leaves out its orbital and dipolar parts, and isn't given as a value. At Sb in Pd₂MnSb it was 15% too large (Phys. Rev. C 13, OSTI 7362589).", "The isomer shift is against CaSnO₃ or SnO₂, from the density at the nucleus by a straight line that is fitted to the measured shifts of 27 sites. How well it ranks similar crystals hasn't been tested.", "Spin–orbit coupling is left out, which can move the gradients at and beside Sn. In our tests it moved some heavy elements' by next to nothing, and Bi's in Bi₂Se₃ by over half.", "The gradients are those of the magnetic state, whose order, uneven filling of the orbitals or slight distortion can give a site a gradient or an asymmetry that the structure's symmetry forbids.", "The remaining notes are on the crystal's structure and ground state.", "r²SCAN can give a metal moments that are too large, or that the real one lacks, and can choose the wrong order."], "caution": "The crystal's structure or ground state is in some doubt; see the notes after the results.", "structure": {"cell": {"a": 4.256, "c": 4.436}, "sites": [["Mg", "2e", 0, 0.5, 0.5], ["Ti", "1a", 0, 0, 0], ["Sn", "1c", 0.5, 0.5, 0]], "relaxed_in": "r²SCAN", "starting_structure": "a calculated one from the Alexandria database"}, "values": {"sites": {"Sn": {"isomer_shift_mm_per_s": 1.7, "quadrupole_splitting_mm_per_s": -0.61, "Vzz_1e21_V_per_m2": 7.35, "asymmetry": 0.18, "Vzz_axis": "along c", "contact_hyperfine_field_T": null}}}, "ground_state": {"method": "r²SCAN", "program": "dft", "energy_above_hull_meV_per_atom": 41, "magnetic_order": "antiferromagnetic"}, "notes_on_the_results": {"notes": ["At Sn the calculation gives a contact hyperfine field of zero.", "By Löwdin's projections, Sn's valence shell holds 1.61 s and 3.97 p electrons, of which the p orbital along the axis of Vzz holds 1.36 electrons, and the two across it 1.31 each on average. These counts move charge from anions to cations, so they compare only between sites with like neighbours, and to about 0.03 electron. In our tests an imbalance of under 0.2 electron followed the gradient poorly. In a few test crystals an s electron was worth about +3.6 mm/s of shift, and a p electron −0.4.", "The remaining notes are on the crystal's structure and ground state.", "In its magnetic order, a distortion strains the crystal by up to 0.6%, which is averaged out in the structure that is given."]}, "run_times": {"this_property": ["r²SCAN single point with electric field gradients, 2 runs (8 atoms, spin-polarised): 39 s (1,152 k-points) and 57 s (2,548 k-points) on 16 vCPUs (AMD EPYC).", "r²SCAN single point (8 atoms, 512 k-points, spin-polarised): 25 s on 16 vCPUs (AMD EPYC).", "Together these used 32 vCPU-minutes."]}}